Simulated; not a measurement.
{"formula": "CaPtBi", "space_group": "P6_3mc", "property": "relaxed structure and formation energy", "method": {"name": "r²SCAN", "program": "dft", "known_error": "On compounds other than oxides and halides in our tests, it missed measured formation enthalpies by 0.06 eV per atom and volumes by 1.6% on average. Its competing phases and elements may have used any of our builds. Put on one zero, their energies agreed within 0.13 meV per atom in nine of ten, but about one magnetic run in fifty ended in another state."}, "notes": ["A learned potential took the relaxation's first steps, and DFT finished it. No distortion of lower symmetry was looked for, except any that an order of spins or orbitals brings, so the crystal may be unstable against one.", "The values with spin–orbit coupling rest on a further run, with no atom moved. All the others leave it out. In our tests on four compounds of Pb, formation energies lay 0.12 eV per atom below measured enthalpies on average without the coupling, and 0.03 below with it.", "The hull is built from a list of measured and predicted phases of these elements, in the same method. Most of those were relaxed by a learned potential and then loosely by DFT, which in a few left the potential's cell as it was.", "In our tests the cohesive energies of 22 transition metals missed by 0.4 eV per atom on average, and a compound carries its elements' errors in proportion.", "Without spin–orbit coupling, which lowers free atoms of Tl, Pb, Bi and Po, the cohesive energy is too high.", "The states at the Fermi level are averaged over about 0.1 eV.", "The formation energy is relative to fcc Ca, fcc Pt and rhombohedral Bi."], "structure": {"cell": {"a": 4.73, "c": 7.429}, "sites": [["Ca", "2a", 0, 0, 0], ["Pt", "2b", "1/3", "2/3", 0.1822], ["Bi", "2b", "1/3", "2/3", 0.7757]], "relaxed_in": "r²SCAN", "before_relaxation": {"source": "a calculated one from the Alexandria database", "space_group": "P6_3mc", "cell": {"a": 4.739, "c": 7.654}, "sites": [["Ca", "2a", 0, 0, 0], ["Pt", "2b", "1/3", "2/3", 0.1761], ["Bi", "2b", "1/3", "2/3", 0.7749]]}}, "values": {"formation_energy_eV_per_atom": -0.811, "energy_above_hull_meV_per_atom": 58, "cohesive_energy_eV_per_atom": 4.16, "band_gap_eV": 0.0, "states_at_fermi_level_per_eV_per_atom": 0.71, "unenhanced_sommerfeld_coefficient_mJ_per_K2_per_mol_of_atoms": 1.68, "density_g_per_cm3": 10.25, "volume_Å3_per_atom": 23.99, "magnetic_order": "none", "formation_energy_with_spin_orbit_eV_per_atom": -0.749, "band_gap_with_spin_orbit_eV": 0.0, "states_at_fermi_level_with_spin_orbit_per_eV_per_atom": 0.71, "dimensions_of_bonding": 3, "is_polar": true, "nearest_neighbours_Å": {"Pt–Bi": 2.82, "Ca–Pt": 3.05}, "neighbours": {"Ca": "6 Pt (3 at 3.05 and 3 at 3.61 Å), 6 Bi (3 at 3.20 and 3 at 3.41 Å) and 2 Ca at 3.71 Å", "Pt": "4 Bi (3 at 2.82 and 1 at 3.02 Å) and 6 Ca (3 at 3.05 and 3 at 3.61 Å)", "Bi": "4 Pt (3 at 2.82 and 1 at 3.02 Å) and 6 Ca (3 at 3.20 and 3 at 3.41 Å)"}, "lowest_mixture_of_other_formulas": [{"formula": "CaBi", "space_group": "P6_3/mmc", "share_of_atoms": 0.4, "formation_energy_eV_per_atom": -0.939, "structure_is_by_analogy": true}, {"formula": "CaPt2", "space_group": "Fd-3m", "share_of_atoms": 0.4, "formation_energy_eV_per_atom": -1.024, "structure_is_from": "the Materials Project"}, {"formula": "PtBi2", "space_group": "Pbca", "share_of_atoms": 0.2, "formation_energy_eV_per_atom": -0.276, "structure_is_from": "the Materials Project"}], "energy_above_that_mixture_meV_per_atom": 30}, "notes_on_the_results": {"notes": ["The crystal lies 58 meV per atom above another structure of this formula, one built by analogy with a form of CaPdBi, in space group Pnma. That structure has a formation energy of −0.868 eV per atom and 24.0 Å³ per atom, and is listed with 12 atoms in its primitive cell. On its own mesh of k-points, that structure's gap is zero in r²SCAN.", "No lower state came from starting with parallel or opposed spins."]}, "run_times": {"relaxation_and_ground_state": ["The learned potential PET-MAD, first guess at the structure, which DFT may not use (6 atoms): 7 s on 4 vCPUs (AMD EPYC).", "r²SCAN single point, 8 runs (6 atoms): from 11 s (320 k-points, light settings) to 25 s (847 k-points) on 4 vCPUs (Intel Xeon), summing to 2.6 min.", "r²SCAN single point, 3 runs (12 atoms, spin-polarised, light settings): from 13 s (192 k-points) to 24 s (160 k-points) on 16 vCPUs (Intel Xeon), summing to 52 s.", "r²SCAN relaxation (6 atoms, 320 k-points, 5 steps): 18 s on 4 vCPUs (Intel Xeon).", "r²SCAN relaxation (6 atoms, 847 k-points, 5 steps): 15 s on 16 vCPUs (Intel Xeon).", "r²SCAN single point with band energies (6 atoms, 486 k-points, bands at 138 k-points): 42 s on 4 vCPUs (Intel Xeon).", "r²SCAN single point with density of states (6 atoms, 144 k-points, 1,152-point k-mesh for the density of states): 32 s on 4 vCPUs (Intel Xeon).", "r²SCAN+SOC single point with density of states (6 atoms, 144 k-points, 1,152-point k-mesh for the density of states): 22 s on 16 vCPUs (Intel Xeon).", "Together these used 41 vCPU-minutes."]}}